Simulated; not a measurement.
{"formula": "ZrSi2O6", "space_group": "C2/c", "property": "effective masses", "method": {"name": "r²SCAN without spin–orbit coupling or phonons, as the bare bands' conductivity masses, averaged over each edge's carriers at 300 K", "program": "The DFT code and BoltzTraP2 26.3.1"}, "notes": ["A carrier's mass is the harmonic mean over directions.", "The distance to the next band is the least at one k-point, among the states within 0.1 eV of the edge.", "Coordinates of k are in the reciprocal axes of the conventional cell.", "The remaining notes are on the crystal's structure and ground state.", "The gap in r²SCAN is typically 20 to 30% too narrow, by our tests."], "caution": "Some of these results are doubtful; see the notes after them.", "structure": {"cell": {"a": 9.901, "b": 9.202, "c": 5.373, "beta": 109.2}, "sites": [["Zr", "4e", 0, 0.1175, 0.25], ["Si", "8f", 0.2011, 0.4208, 0.2432], ["O", "8f", 0.1228, 0.0643, 0.6418], ["O", "8f", 0.1447, 0.2553, 0.2124], ["O", "8f", 0.1442, 0.4998, 0.9595]], "relaxed_in": "r²SCAN", "starting_structure": "a calculated one from the Alexandria database"}, "values": {"electron_mass_mₑ": 7.9, "electron_masses_by_direction_mₑ": {"at 3° from c": 4.4, "along b": 9.7, "at 3° from the normal to the bc plane": 20}, "electron_density_of_states_mass_mₑ": 16, "effective_density_of_conduction_states_at_300_K_per_cm3": 1.6e+21, "conduction_bottom_at": "near k = (0.4, 0.29, −0.31)", "distance_to_the_next_conduction_band_eV": 0.0, "hole_mass_mₑ": 4.0, "hole_masses_by_direction_mₑ": {"along c": 2.0, "along b": 4.2, "normal to the bc plane": 50}, "hole_density_of_states_mass_mₑ": 7.5, "effective_density_of_valence_states_at_300_K_per_cm3": 5.1e+20, "valence_top_at": "zone-boundary point k = (1, 0, 0)", "distance_to_the_next_valence_band_eV": 0.01}, "ground_state": {"method": "r²SCAN", "program": "dft", "energy_above_hull_meV_per_atom": 58, "magnetic_order": "none"}, "notes_on_the_results": {"notes": ["HSE06 puts the valence top at Γ, so the holes' masses may differ from these."], "on_the_method": {"known_error": "We have no test on bands as narrow as its electrons' and holes', whose masses depend strongly on the functional, and whose real carriers often hop as small polarons."}}, "run_times": {"this_property": ["r²SCAN single point with band energies, 5 runs (18 atoms, 45 k-points): from 6 s (bands at 84 k-points) to 13 s (bands at 247 k-points) on 16 vCPUs (AMD EPYC), summing to 51 s.", "r²SCAN single point with band energies (18 atoms, 45 k-points, bands at 1 k-point): 8 s on 4 vCPUs (AMD EPYC).", "BoltzTraP2, band interpolation and Boltzmann transport (18 atoms, 8 bands, 590 irreducible k-points): 6 s on 4 vCPUs (AMD EPYC).", "Together these used 15 vCPU-minutes."]}}